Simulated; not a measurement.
{"formula": "LaPtAs", "space_group": "P6_3/mmc", "property": "band gap", "method": {"name": "HSE06, without phonons or spin–orbit coupling, but for the values that name the coupling", "program": "dft", "known_error": "In our tests HSE06 closed several narrow gaps, of up to 0.3 eV, and an optical one of 0.75 eV. A zero can also be false where the real crystal has a lower symmetry."}, "values": {"band_gap_eV": 0.0, "band_gap_with_spin_orbit_eV": 0.0}, "structure": {"cell": {"a": 4.369, "c": 8.195}, "sites": [["La", "2a", 0, 0, 0], ["Pt", "2c", "1/3", "2/3", 0.25], ["As", "2d", "1/3", "2/3", 0.75]], "relaxed_in": "r²SCAN", "starting_structure": "a calculated one from the Alexandria database"}, "ground_state": {"method": "r²SCAN", "program": "dft", "energy_above_hull_meV_per_atom": 0, "band_gap_eV": 0.0, "band_gap_with_spin_orbit_eV": 0.0, "magnetic_order": "none"}, "notes_on_the_results": {"notes": ["When HSE06 is made self-consistent with spin–orbit coupling, there is still no gap."]}, "run_times": {"this_property": ["HSE06 single point with band energies (6 atoms, 144 k-points, bands at 2 k-points): 54 s on 16 vCPUs (AMD EPYC).", "r²SCAN+SOC single point with band energies (6 atoms, 256 k-points, with a search for the band edges over many further k-points): 15 s on 16 vCPUs (Intel Xeon).", "HSE06+SOC single point with band energies (6 atoms, 144 k-points, bands at 1 k-point): 6.9 min on 16 vCPUs (AMD EPYC).", "Together these used 2.1 vCPU-hours."]}}